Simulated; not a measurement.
{"title": "Co-reactant's ligand exchange, on α-cristobalite SiO₂(101) with 4.9 single silanols per nm²: first Ru(EtCp)(dmpd) binds at O–H and loses dmpd as Hdmpd; and in this step H₂O replaces the grafted group's EtCp with OH, releasing EtCpH, helped by one H₂O from the gas, which passes the proton on", "sort": "co-reactant's ligand exchange", "process": "Steps of this sort occur in a co-reactant's half-cycle of atomic layer deposition. These molecules and this surface are one of many combinations that were calculated for comparison, and need not be a working process.", "equation": "O–Ru(EtCp)* + H₂O + H₂O → O–Ru(OH)* + EtCpH + H₂O", "notation": "A star marks what is bound to the surface. The atoms before a grafted atom count the surface's hydrogens that its ligands have taken, and it may be bonded to more. EtCp is ethylcyclopentadienyl and dmpd is 2,4-dimethylpentadienyl. Energies from the gas include the helping molecule's own adsorption.", "surface": "α-cristobalite SiO₂(101) with 4.9 single silanols per nm², carrying the product of O–H* + Ru(EtCp)(dmpd) → O–Ru(EtCp)* + Hdmpd. Its Ru atom is bonded to one O and one OH of the face's own", "molecules": ["Ru(EtCp)(dmpd), (2,4-dimethylpentadienyl)(ethylcyclopentadienyl)ruthenium (DER)", "H₂O, water", "EtCpH, 1-ethylcyclopentadiene"], "series": [{"series": "on α-cristobalite SiO₂(101) with 4.9 single silanols per nm²: first Ru(EtCp)(dmpd) binds at O–H and loses dmpd as Hdmpd; and in this step H₂O replaces the grafted group's EtCp with OH, releasing EtCpH, with or without a helper, whose own adsorption counts in energies from the gas", "what_changes": "the helping molecule", "here": "one H₂O from the gas, which passes the proton on"}], "method": {"slab": "The slab was cut from the bulk crystal, with two sheets of tetrahedra. Its lowest layers are held at the bulk's places, and their cut bonds are capped with H. Its top was annealed with the learned potential PET-MAD-S 1.6, and r²SCAN+rVV10 then chose among several forms. The cell has r²SCAN+rVV10's own lattice constants. For this record DFT relaxed all but the 40 held atoms of the slab's 128 (RuSi₃₂C₇H₂₄O₆₄), in a periodic cell of 12.86 by 12.86 Å at 99° (1.63 nm²) that is 25 Å high.", "dft": "Plane-wave PAW DFT in our DFT code, with a cutoff of 540 eV (around which the plane waves fade out), the Γ point alone, Gaussian smearing of 0.01 eV and a dipole correction. Each gas is one molecule in a box, at the same cutoff. Structures were converged on r²SCAN+rVV10's own forces, to 0.03 eV/Å unless a doubt says otherwise, by our optimiser, in which a learned potential only chooses the next point. Each energy is then a single point with a search for lower electronic states, magnetic ones included. The values in HSE06-D3(BJ), rev-vdW-DF2, RPBE and ωB97M-V are such single points on r²SCAN+rVV10's structures, and not those methods' own minima or saddles. RPBE has no dispersion term, so can put a state that dispersion binds, as it does a large adsorbed molecule, far too high.", "search": "Paths were searched with the potential PET-MAD (PET-MAD-S 1.6, learned from r²SCAN without spin), with D3(BJ) added. From 2 choices of reacting atoms it relaxed 224 poses with the bonds half made, tried to climb from 32 of them to saddles, and drove the bonds from 20 other starts, and found 39 paths, repeats included. A second learned potential made 147 further searches for saddles and relaxed 200 poses of the adsorbed gas. The path that is given began as the second potential's proposal. 8 of the lowest paths were then tried in DFT. The record gives one that runs downhill from the gas if there is one, and otherwise the lowest, preferring those without side reactions. Each saddle has a negative curvature in DFT, and was followed down on both sides. A lower path, or another reaction altogether, may exist. Any barrier between the gas and the path's start wasn't searched for in DFT.", "zero_point_terms": "They are harmonic, from the vibrations of 19 atoms at and around the reacting bonds, with all the others held. Each is for r²SCAN+rVV10's own states, and needn't suit a method whose value is between others. None is given for a value whose free molecule isn't wholly among those atoms.", "warnings": "The optimiser's points go through the program's interface for dynamics, which can warn of a trajectory's energy whenever the search jumps to an unrelated structure. A real change of electronic state at a given structure shows against its single point, and is then listed as a doubt."}, "known_errors": ["This sort of step missed our check against measurements. Against 4 measured apparent activation energies, of silanes with silica's OH and of water with Al–CH₃, with zero-point terms added, r²SCAN+rVV10 was off by 0.27 eV on average (31% of their mean size), and too low in 2. On the same structures the error was 0.26 eV (30%) in HSE06-D3(BJ), 0.28 eV (33%) in rev-vdW-DF2, 0.48 eV (56%) in RPBE. Of 5 differences over 0.3 eV between those cases, r²SCAN+rVV10 had the right sign in 3, and was off by 0.45 eV (55%) on average. One reference was measured in supercritical CO₂, and one is our slope through two measured rates. No barrier of a metal precursor, or on a nitride, was checked. As a rough test of energies, one molecule's ligand exchanges in r²SCAN+rVV10 released this share of a whole cycle's measured heat, which includes the film's condensation: 72% for Al₂O₃.", "In 97 random steps of this kind, searched with one potential, a second search with twice the tries found a path more than 0.1 eV lower, or one with no barrier, in 16, where barriers averaged 0.9 eV. Three slower ones hadn't ended, and neither search can find a mechanism that wasn't among its routes.", "On our structures, mostly of non-metals, VASP's single points repeated 133 of r²SCAN+rVV10's barriers to 0.008 eV on average (1% of their mean size), and 159 reaction energies to 0.012 eV (1%). A finer k-mesh moved such values by under 0.01 eV on average (under 1%), and by 0.17 eV at most.", "Energies are electronic ones, extrapolated to no smearing, with no zero-point, thermal or entropy terms and no spin–orbit coupling. They hold for this slab and coverage, and the slab's size wasn't varied for this case."], "doubts": ["Some of these results are doubtful; see the notes after them."], "reacting_bonds": {"site_and_mechanism": "at the grafted Ru, with H₂O passing the proton on", "bonds_to_form": ["H130–O132", "H133–C117", "Ru112–O129"], "bonds_to_break": ["O132–H133", "O129–H130"], "bonds_free_to_break_or_stay": ["Ru112–C113", "Ru112–C114", "Ru112–C117", "Ru112–C118", "Ru112–C119"]}, "outcome": "One saddle was found on the path. The path's largest rise is from the path's start to the products apart.", "values": [{"quantity": "barrier", "definition": "The energy of the saddle less that of the path's start.", "eV": {"r²SCAN+rVV10": 1.37, "HSE06-D3(BJ)": 1.59, "rev-vdW-DF2": 1.24, "RPBE": 1.26, "ωB97M-V": 1.82}, "agreement": "The slab's 4 methods with dispersion span 0.58 eV, or 42% of r²SCAN+rVV10's value.", "zero_point_term_to_add_eV": {"r²SCAN+rVV10": -0.19}}, {"quantity": "saddle's energy from the gas", "definition": "The energy of the saddle less that of the reactants apart. It's negative where the saddle lies below the gas's level.", "eV": {"r²SCAN+rVV10": -0.33, "HSE06-D3(BJ)": 0.01, "rev-vdW-DF2": -0.31, "RPBE": 0.43, "ωB97M-V": 0.29}, "agreement": "The slab's 4 methods with dispersion disagree on the sign, and span 0.62 eV, or 188% of r²SCAN+rVV10's value. RPBE, without dispersion, has the opposite sign to r²SCAN+rVV10.", "zero_point_term_to_add_eV": {"r²SCAN+rVV10": 0.06}}, {"quantity": "reverse barrier, with further reactions", "definition": "The energy of the saddle less that of the path's end. It isn't that of the equation as written, since other bonds have changed too (in the path's end, Ru112–H133 formed, and C117–H133 parted).", "eV": null, "withheld_because": ["The path's end isn't the equation's product, since H133–C117 parted again as it relaxed."]}, {"quantity": "largest rise", "definition": "Each method's own largest rise from one state to a later one, between the reactants and the products, among the states that it calculated. In r²SCAN+rVV10 it's from the path's start to the products apart.", "eV": {"r²SCAN+rVV10": 4.05, "HSE06-D3(BJ)": 3.89, "rev-vdW-DF2": 4.4, "RPBE": 2.84, "ωB97M-V": 4.02}, "agreement": "The slab's 4 methods with dispersion span 0.51 eV, or 13% of r²SCAN+rVV10's value."}, {"quantity": "adsorption energy", "definition": "The energy of the path's start less that of the reactants apart. It's negative where the gas binds, before it reacts. Only places near the reacting sites were searched.", "eV": {"r²SCAN+rVV10": -1.7, "HSE06-D3(BJ)": -1.58, "rev-vdW-DF2": -1.55, "RPBE": -0.83, "ωB97M-V": -1.54}, "agreement": "The slab's 4 methods with dispersion agree on the sign, and span 0.16 eV, or 9% of r²SCAN+rVV10's value. RPBE, without dispersion, has the same sign as r²SCAN+rVV10.", "zero_point_term_to_add_eV": {"r²SCAN+rVV10": 0.25}}, {"quantity": "reaction energy", "definition": "The energy of the products apart less that of the reactants apart. It's negative where the step releases energy. The surface after was relaxed from this path's end, and may not be in its lowest form.", "eV": {"r²SCAN+rVV10": 2.35, "HSE06-D3(BJ)": 2.3, "rev-vdW-DF2": 2.85, "RPBE": 2.01, "ωB97M-V": 2.48}, "agreement": "The slab's 4 methods with dispersion agree on the sign, and span 0.55 eV, or 23% of r²SCAN+rVV10's value. RPBE, without dispersion, has the same sign as r²SCAN+rVV10."}, {"quantity": "reaction energy before anything leaves, with further reactions", "definition": "The energy of the path's end less that of the reactants apart. It isn't that of the equation as written, since other bonds have changed too (in the path's end, Ru112–H133 formed, and C117–H133 parted).", "eV": null, "withheld_because": ["The path's end isn't the equation's product, since H133–C117 parted again as it relaxed."]}, {"quantity": "desorption energy of what leaves, with further reactions", "definition": "The energy of the products apart less that of the path's end. It includes the surface's relaxation afterwards, and no barrier to it was searched for. It isn't that of the equation as written, since other bonds have changed too (in the path's end, Ru112–H133 formed, and C117–H133 parted).", "eV": null, "withheld_because": ["The path's end isn't the equation's product, since H133–C117 parted again as it relaxed."]}], "rate_constants": {"about": "log₁₀ of rates in s⁻¹ over one saddle at one site, by harmonic transition-state theory. Each takes its method's energies, and r²SCAN+rVV10's quantum vibrations of the atoms that the zero-point terms cover, with those under 50 cm⁻¹ raised to that. The spread is that of the methods with dispersion. It isn't the whole error, since tunnelling, other paths, anharmonic motion and the other atoms' entropy are left out. None is given where a barrier is too low for the theory, or from a molecule that the method binds by under 3kT. They haven't been checked against measurements, and aren't rates of growth or etching.", "tables": [{"of": "From the path's start over the saddle. The molecule can desorb instead, so this doesn't rank gases by how readily they react. The products lie above this saddle, so the whole step can be far slower.", "rates": [{"celsius": 100, "log10_per_second": {"r²SCAN+rVV10": -3.4, "HSE06-D3(BJ)": -6.3, "rev-vdW-DF2": -1.6, "RPBE": -1.8, "ωB97M-V": -9.5}, "spread_in_decades": 7.9}, {"celsius": 200, "log10_per_second": {"r²SCAN+rVV10": 0.0, "HSE06-D3(BJ)": -2.3, "rev-vdW-DF2": 1.4, "RPBE": 1.2, "ωB97M-V": -4.8}, "spread_in_decades": 6.2}, {"celsius": 300, "log10_per_second": {"r²SCAN+rVV10": 2.2, "HSE06-D3(BJ)": 0.3, "rev-vdW-DF2": 3.3, "RPBE": 3.2, "ωB97M-V": -1.8}, "spread_in_decades": 5.1}, {"celsius": 400, "log10_per_second": {"r²SCAN+rVV10": 3.7, "HSE06-D3(BJ)": 2.1, "rev-vdW-DF2": 4.7, "RPBE": 4.6, "ωB97M-V": 0.3}, "spread_in_decades": 4.4}]}]}, "notes": ["A separate search over sites and conformers found no product of this equation alone that lies more than 0.05 eV below this path's."], "states": {"about": "All of these are r²SCAN+rVV10's, unless a key names another method. An atom's number is its place in the cell, and a bonded neighbour is any atom within about 1.3 times the sum of the covalent radii, which at a saddle can be a mere contact. Energies count from the surface before the step, with any arriving gas far away. An imaginary wavenumber is from DFT's curvature along a direction that the optimiser's model gave, so its size is a lower limit. Stiff vibrations are the harmonic ones above 1300 cm⁻¹, of the atoms around the reacting bonds alone. Atoms' moments are Hirshfeld's. A slab's gap and edges are those of the whole thin slab at its k-points, surface states and underside included, so they aren't the material's own. Where a molecule has no bound empty level, its LUMO is a state of its box. The dipole is the whole cell's, and is positive where its positive end is on top.", "in_order": [{"state": "the surface before the step", "is": "a minimum", "lengths_Å": {"Ru112–C113": 2.08, "Ru112–C114": 2.08, "Ru112–C117": 2.09, "Ru112–C118": 2.14, "Ru112–C119": 2.08}, "bonded_neighbours_Å": {"Ru112": "O98 2.06, O104 2.31, C113 2.08, C114 2.08, C119 2.08, C117 2.09, C118 2.14", "C113": "H120 1.08, C114 1.43, C119 1.44, Ru112 2.08", "C114": "C113 1.43, C117 1.45, C115 1.49, Ru112 2.08", "C117": "H126 1.08, C118 1.43, C114 1.45, Ru112 2.09", "C118": "H127 1.08, C117 1.43, C119 1.43, Ru112 2.14", "C119": "H128 1.08, C118 1.43, C113 1.44, Ru112 2.08"}, "bader_charges_e": {"Ru112": 0.84, "C113": -0.1, "C114": -0.08, "C117": -0.11, "C118": -0.11, "C119": -0.08}, "gap_eV": {"r²SCAN+rVV10": 2.34, "HSE06-D3(BJ)": 3.7}, "band_edges_from_the_vacuum_eV": {"r²SCAN+rVV10": {"highest_filled": -4.59, "lowest_empty": -2.26}, "HSE06-D3(BJ)": {"highest_filled": -5.4, "lowest_empty": -1.7}}, "dipole_e_Å": 0.34}, {"state": "the first arriving gas", "is": "a molecule of H₂O", "lengths_Å": {"O129–H130": 0.96}, "stiff_vibrations_per_cm": [1642, 3811, 3913], "bonded_neighbours_Å": {"O129": "H130 0.96, H131 0.96", "H130": "O129 0.96"}, "bader_charges_e": {"O129": -1.13, "H130": 0.57}, "homo_lumo_gap_eV": {"r²SCAN+rVV10": 7.22, "HSE06-D3(BJ)": 7.97}}, {"state": "the second arriving gas", "is": "a molecule of H₂O", "lengths_Å": {"O132–H133": 0.96}, "stiff_vibrations_per_cm": [1642, 3811, 3913], "bonded_neighbours_Å": {"O132": "H133 0.96, H134 0.96", "H133": "O132 0.96"}, "bader_charges_e": {"O132": -1.13, "H133": 0.57}, "homo_lumo_gap_eV": {"r²SCAN+rVV10": 7.22, "HSE06-D3(BJ)": 7.97}}, {"state": "the path's start", "is": "a minimum", "energy_eV": -1.7, "lengths_Å": {"H130–O132": 2.77, "H133–C117": 6.24, "Ru112–O129": 2.17, "O132–H133": 0.97, "O129–H130": 0.96, "Ru112–C113": 2.11, "Ru112–C114": 2.09, "Ru112–C117": 2.13, "Ru112–C118": 2.11, "Ru112–C119": 2.09}, "bonded_neighbours_Å": {"Ru112": "O98 2.06, O129 2.17, C119 2.09, C114 2.09, C113 2.11, C118 2.11, C117 2.13", "C113": "H120 1.08, C119 1.43, C114 1.44, Ru112 2.11", "C114": "C113 1.44, C117 1.44, C115 1.49, Ru112 2.09", "C117": "H126 1.08, C118 1.42, C114 1.44, Ru112 2.13", "C118": "H127 1.08, C117 1.42, C119 1.44, Ru112 2.11", "C119": "H128 1.08, C113 1.43, C118 1.44, Ru112 2.09", "O129": "H130 0.96, H131 1.00, Ru112 2.17", "H130": "O129 0.96", "O132": "H133 0.97, H134 0.98", "H133": "O132 0.97"}, "bader_charges_e": {"Ru112": 0.83, "C113": -0.11, "C114": -0.08, "C117": -0.12, "C118": -0.1, "C119": -0.08, "O129": -1.21, "H130": 0.61, "O132": -1.22, "H133": 0.61, "sum over the atoms from the gas": 0.06}, "gap_eV": {"r²SCAN+rVV10": 2.4, "HSE06-D3(BJ)": 3.76}, "dipole_e_Å": 0.42, "other_bonds_since_the_reactants": "O104–Ru112 parted"}, {"state": "the saddle", "is": "a saddle", "energy_eV": -0.33, "lengths_Å": {"H130–O132": 1.08, "H133–C117": 1.79, "Ru112–O129": 2.07, "O132–H133": 1.37, "O129–H130": 1.39, "Ru112–C113": 2.15, "Ru112–C114": 2.13, "Ru112–C117": 2.15, "Ru112–C118": 2.12, "Ru112–C119": 2.11}, "angles_deg": {"H133–O132–H130": 79, "O129–H130–O132": 152, "O132–H133–C117": 143, "Ru112–C117–H133": 53, "H130–O129–Ru112": 96, "C113–Ru112–O129": 177, "C114–Ru112–O129": 144, "C117–Ru112–O129": 117, "C118–Ru112–O129": 115, "C119–Ru112–O129": 140}, "imaginary_wavenumber_per_cm": 868, "bonded_neighbours_Å": {"Ru112": "H133 1.80, O98 2.02, O129 2.07, C119 2.11, C118 2.12, C114 2.13, C113 2.15, C117 2.15", "C113": "H120 1.08, C119 1.42, C114 1.43, Ru112 2.15", "C114": "C113 1.43, C117 1.45, C115 1.49, Ru112 2.13", "C117": "H126 1.08, C118 1.43, C114 1.45, Ru112 2.15", "C118": "H127 1.08, C117 1.43, C119 1.44, Ru112 2.12", "C119": "H128 1.08, C113 1.42, C118 1.44, Ru112 2.11", "O129": "H131 0.97, Ru112 2.07", "H130": "O132 1.08", "O132": "H134 0.96, H130 1.08", "H133": "Ru112 1.80"}, "bader_charges_e": {"Ru112": 0.94, "C113": -0.09, "C114": -0.08, "C117": -0.12, "C118": -0.09, "C119": -0.07, "O129": -1.21, "H130": 0.65, "O132": -1.14, "H133": 0.28}, "gap_eV": {"r²SCAN+rVV10": 2.46, "HSE06-D3(BJ)": 3.83}, "dipole_e_Å": 0.72, "other_bonds_since_the_reactants": "O104–Ru112 parted"}, {"state": "the path's end", "is": "a minimum", "lengths_Å": {"H130–O132": 0.98, "H133–C117": 1.58, "Ru112–O129": 2.0, "O132–H133": 2.18, "O129–H130": 1.77, "Ru112–C113": 2.18, "Ru112–C114": 2.15, "Ru112–C117": 2.14, "Ru112–C118": 2.12, "Ru112–C119": 2.14}, "bonded_neighbours_Å": {"Ru112": "H133 1.61, O129 2.00, O98 2.01, C118 2.12, C119 2.14, C117 2.14, C114 2.15, C113 2.18", "C113": "H120 1.08, C119 1.42, C114 1.42, Ru112 2.18", "C114": "C113 1.42, C117 1.46, C115 1.49, Ru112 2.15", "C117": "H126 1.08, C118 1.44, C114 1.46, Ru112 2.14", "C118": "H127 1.08, C119 1.43, C117 1.44, Ru112 2.12", "C119": "H128 1.08, C113 1.42, C118 1.43, Ru112 2.14", "O129": "H131 0.97, Ru112 2.00", "H130": "O132 0.98", "O132": "H134 0.96, H130 0.98", "H133": "Ru112 1.61"}, "bader_charges_e": {"Ru112": 1.06, "C113": -0.08, "C114": -0.08, "C117": -0.08, "C118": -0.08, "C119": -0.07, "O129": -1.16, "H130": 0.62, "O132": -1.2, "H133": 0.04}, "gap_eV": {"r²SCAN+rVV10": 2.52, "HSE06-D3(BJ)": 3.87}, "dipole_e_Å": 0.51, "other_bonds_since_the_reactants": "Ru112–H133 formed, and O104–Ru112 parted"}, {"state": "the surface after the step", "is": "a minimum", "lengths_Å": {"Ru112–O129": 1.95}, "stiff_vibrations_per_cm": [3826], "bonded_neighbours_Å": {"Ru112": "O129 1.95, O98 1.96", "O129": "H131 0.96, Ru112 1.95"}, "bader_charges_e": {"Ru112": 1.21, "O129": -1.17}, "moments_muB": {"cell": 4.0, "Ru112": 3.39, "O98": 0.21, "O129": 0.2}, "gap_eV": {"r²SCAN+rVV10": 1.83, "HSE06-D3(BJ)": 3.21}, "band_edges_from_the_vacuum_eV": {"r²SCAN+rVV10": {"highest_filled": -5.79, "lowest_empty": -3.96}, "HSE06-D3(BJ)": {"highest_filled": -6.64, "lowest_empty": -3.43}}, "dipole_e_Å": 0.21}, {"state": "the first leaving gas", "is": "a molecule of C₇H₁₀", "lengths_Å": {"H133–C117": 1.1}, "bonded_neighbours_Å": {"C113": "H120 1.08, C114 1.35, C119 1.46", "C114": "C113 1.35, C115 1.49, C117 1.50", "C117": "H126 1.10, H133 1.10, C118 1.50, C114 1.50", "C118": "H127 1.08, C119 1.35, C117 1.50", "C119": "H128 1.08, C118 1.35, C113 1.46", "H133": "C117 1.10"}, "bader_charges_e": {"C113": -0.05, "C114": -0.04, "C117": 0.01, "C118": -0.05, "C119": -0.04, "H133": 0.02}, "homo_lumo_gap_eV": {"r²SCAN+rVV10": 3.97, "HSE06-D3(BJ)": 4.78}}, {"state": "the second leaving gas", "is": "a molecule of H₂O", "lengths_Å": {"H130–O132": 0.96}, "stiff_vibrations_per_cm": [1642, 3811, 3913], "bonded_neighbours_Å": {"H130": "O132 0.96", "O132": "H134 0.96, H130 0.96"}, "bader_charges_e": {"H130": 0.57, "O132": -1.14}, "homo_lumo_gap_eV": {"r²SCAN+rVV10": 7.22, "HSE06-D3(BJ)": 7.97}}]}, "structures": {"about": "Positions in Å of the reacting groups and the atoms that hold them, with the vacuum along +z. The slab is periodic in its plane, so two bonded atoms may be printed a cell apart. The minima and saddles are r²SCAN+rVV10's.", "the path's start": "O98 1.41 11.33 13.79; Ru112 0.98 10.14 15.41; C113 -1.11 10.24 15.69; C114 -0.41 10.48 16.94; C115 -0.49 11.71 17.78; C116 -0.75 12.99 16.99; C117 0.33 9.29 17.26; C118 0.16 8.36 16.19; C119 -0.73 8.95 15.22; H120 -1.75 10.94 15.18; H121 -1.28 11.56 18.52; H122 0.45 11.80 18.34; H123 -1.72 12.95 16.48; H124 0.02 13.14 16.23; H125 -0.76 13.85 17.65; H126 0.95 9.15 18.13; H127 0.62 7.38 16.10; H128 -1.04 8.50 14.29; O129 3.14 9.98 15.33; H130 3.62 9.81 16.15; H131 3.62 10.73 14.88; O132 6.30 9.75 15.44; H133 7.25 9.59 15.39; H134 5.93 9.02 14.90", "the saddle": "O98 1.41 11.19 13.87; Ru112 1.15 9.91 15.43; C113 -0.97 10.19 15.63; C114 -0.34 10.26 16.91; C115 -0.35 11.42 17.85; C116 -0.46 12.77 17.15; C117 0.28 8.98 17.16; C118 0.10 8.16 16.00; C119 -0.68 8.92 15.06; H120 -1.49 10.99 15.13; H121 -1.19 11.29 18.54; H122 0.56 11.38 18.45; H123 -1.40 12.87 16.61; H124 0.35 12.90 16.43; H125 -0.40 13.58 17.88; H126 0.70 8.66 18.10; H127 0.46 7.16 15.84; H128 -0.96 8.60 14.06; O129 3.18 9.65 15.12; H130 3.52 9.46 16.46; H131 3.52 10.45 14.68; O132 3.26 9.29 17.49; H133 2.01 9.40 16.92; H134 3.42 8.35 17.66", "the path's end": "O98 1.40 11.12 13.90; Ru112 1.23 9.83 15.43; C113 -0.90 10.15 15.70; C114 -0.24 10.12 16.96; C115 -0.19 11.21 17.98; C116 -0.32 12.61 17.38; C117 0.37 8.81 17.11; C118 0.13 8.08 15.89; C119 -0.66 8.92 15.03; H120 -1.41 11.00 15.27; H121 -1.00 11.04 18.70; H122 0.74 11.12 18.54; H123 -1.28 12.76 16.90; H124 0.47 12.78 16.64; H125 -0.22 13.37 18.16; H126 0.78 8.40 18.02; H127 0.47 7.09 15.65; H128 -0.97 8.68 14.03; O129 3.19 9.62 15.10; H130 3.82 9.10 16.67; H131 3.47 10.41 14.61; O132 3.83 8.72 17.57; H133 1.87 9.21 16.78; H134 4.26 7.87 17.46"}, "notes_on_the_results": {"doubts": ["By the path's end, Ru112–H133 formed, and C117–H133 parted too. The equation doesn't show that, and the energies include it.", "Another proposed path, which might be lower, came to nothing in DFT. The path has a hump, at which no saddle was found.", "The total spin changes between the path's end and the products apart. The crossing between the spin states wasn't calculated, and may lie higher or slow the step."]}, "run_times": ["search for the lowest product with the learned potential PET-MAD and D3(BJ), 2 runs (134 to 147 atoms): 488 to 934 s each on 16 vCPUs (AMD EPYC).", "first guesses at the step's saddles with the learned potential PET-MAD and D3(BJ), 3 runs (134 to 147 atoms): 376 to 597 s each on 16 vCPUs (AMD EPYC, Intel Xeon).", "relaxations with a learned potential, and not DFT, 3 runs (114 to 134 atoms): 14 to 56 s each on one shared H100.", "checks of the proposed structures with the learned potential PET-MAD and D3(BJ), 3 runs (134 to 147 atoms): 143 to 1,266 s each on 8 vCPUs (AMD EPYC).", "r²SCAN+rVV10 relaxation in our DFT code, with the learned potential PET-MAD choosing the steps, 24 runs (112 to 134 atoms): 32 to 1,562 s each on 16 vCPUs (AMD EPYC, Intel Xeon).", "r²SCAN+rVV10 single point in our DFT code, with a search for lower electronic states, 27 runs (112 to 134 atoms): 43 to 840 s each on 16 vCPUs (AMD EPYC, Intel Xeon).", "r²SCAN+rVV10 relaxation of a molecule in our DFT code, with the learned potential PET-MAD choosing the steps (35 atoms): 99 s on 16 vCPUs (Intel Xeon).", "r²SCAN+rVV10 single point of a molecule in our DFT code, with a search for lower electronic states (35 atoms): 72 s on 16 vCPUs (AMD EPYC).", "search for the step's paths with the learned potential PET-MAD and D3(BJ) (134 atoms): 5,509 s on 16 vCPUs (AMD EPYC).", "searches for saddles and their ends with a learned potential, and not DFT, 3 runs (134 atoms): 39 to 495 s each on one shared H100.", "turning groups about their bonds, with no energies: 2 s on 4 vCPUs (AMD EPYC).", "r²SCAN+rVV10 relaxation of a molecule in our DFT code, with the learned potential PET-MAD choosing the steps, 4 runs (3 to 17 atoms): 12 to 98 s each on 8 vCPUs (AMD EPYC, Intel Xeon).", "r²SCAN+rVV10 single point of a molecule in our DFT code, with a search for lower electronic states, 4 runs (3 to 17 atoms): 15 to 138 s each on 8 vCPUs (AMD EPYC, Intel Xeon).", "r²SCAN+rVV10 search for saddles and their ends in our DFT code, with the learned potential PET-MAD choosing the steps (134 atoms): 11,070 s on 16 vCPUs (Intel Xeon).", "rev-vdW-DF2 single point of a molecule in our DFT code, with a search for lower electronic states, 3 runs (3 to 17 atoms): 11 to 40 s each on 8 vCPUs (AMD EPYC, Intel Xeon).", "RPBE single point of a molecule in our DFT code, with a search for lower electronic states, 3 runs (3 to 17 atoms): 6 to 24 s each on 8 vCPUs (AMD EPYC, Intel Xeon).", "HSE06-D3(BJ) single point of a molecule in our DFT code, with a search for lower electronic states, 3 runs (3 to 17 atoms): 9 to 54 s each on 8 vCPUs (AMD EPYC).", "ωB97M-V single point of a molecule in our DFT code, with a search for lower electronic states, 3 runs (3 to 17 atoms): 31 to 150 s each on 8 vCPUs (AMD EPYC).", "rev-vdW-DF2 single point in our DFT code, with a search for lower electronic states (128 atoms): 47 s on 16 vCPUs (AMD EPYC).", "RPBE single point in our DFT code, with a search for lower electronic states (128 atoms): 54 s on 16 vCPUs (AMD EPYC).", "HSE06-D3(BJ) single point in our DFT code, with a search for lower electronic states (128 atoms): 187 s on 16 vCPUs (AMD EPYC).", "ωB97M-V single point in our DFT code, with a search for lower electronic states (128 atoms): 2,718 s on 16 vCPUs (Intel Xeon).", "rev-vdW-DF2 single points on 4 structures in our DFT code, with a search for lower electronic states (134 atoms): 280 s on 16 vCPUs (Intel Xeon).", "RPBE single points on 4 structures in our DFT code, with a search for lower electronic states (134 atoms): 332 s on 16 vCPUs (Intel Xeon).", "HSE06-D3(BJ) single points on 4 structures in our DFT code, with a search for lower electronic states (134 atoms): 2,040 s on 16 vCPUs (Intel Xeon).", "ωB97M-V single points on 4 structures in our DFT code, with a search for lower electronic states (134 atoms): 11,429 s on 16 vCPUs (Intel Xeon).", "r²SCAN+rVV10 force constants by finite differences in our DFT code, 5 runs (114 to 134 atoms): 334 to 2,198 s each on 16 vCPUs (AMD EPYC, Intel Xeon).", "r²SCAN+rVV10 force constants by finite differences in our DFT code, 3 runs (3 to 17 atoms): 34 to 559 s each on 8 vCPUs (AMD EPYC)."]}